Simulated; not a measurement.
{"property": "capture of carriers at a defect's level", "host": "crystalline InGaZnO₄, with Ga and Zn ordered in rows", "formula": "InGaZnO4", "space_group": "P2/m", "defect": "Ga on a site of Zn next to a vacancy of O", "symbol": "Ga_Zn–v_O", "level": "(+2/+1)", "lies_on": "site 1 of O's 4 kinds (2 Ga and 2 Zn at a mean 1.99 Å in the crystal)", "method": "Every value is calculated by DFT, and not measured, in our plane-wave PAW DFT code. Each is under its method's name: the screened hybrid HSE06; DD-r²SCAN, which is r²SCAN with a share of 1/ε∞ = 0.247 of unscreened exact exchange; the middle-range hybrid HISS; or plain r²SCAN, whose gap is too narrow. The cell has 168 sites, on r²SCAN's lattice, with one mean-value k-point and smooth cutoffs centred on 510 eV (HSE06 and HISS) and 540 eV (DD-r²SCAN and r²SCAN). Each charge's start came from a search of many sites, shapes and spins in r²SCAN and HSE06, on an earlier build. HSE06 relaxed those starts. To find two states that a downhill path joins, one charge's structure is then given the other charge and relaxed. Each method relaxed both states at those spins, and followed each along the line through the minima, with closed shells kept unpolarised. Lower electronic states were searched for at both minima's structures, and not at the other points. The points take a looser SCF tolerance than the default, which moved a test's energy by under 0.2 meV. Where the carrier leaves its orbital on the defect, the difference of the two curves is extended as a straight line. Levels have Kumagai and Oba's correction (Phys. Rev. B 89, 195205), and count from that method's own band edges. The ions beyond the cell are added, as a second vibration that a point charge displaces, to the relaxation energies, Huang–Rhys factors, light, barriers and cross-sections. Cross-sections follow Alkauskas, Yan and Van de Walle (Phys. Rev. B 90, 075202), on each method's anharmonic curves. All take HSE06's electron–phonon coupling with the bands within 26 meV of the edge, uncorrected for the cell's charge, and a point charge's Sommerfeld factor at HSE06's harmonic mean mass. That analysis is by our own code. There is no spin–orbit coupling, dispersion term, vibrational entropy or narrowing of the gap by vibrations.", "lab_check": {"result": "This kind missed most of the marks that were set before it was compared with measurements. Only its levels passed. The figures are HSE06's, mostly for Si, Ge and GaN, and no gate oxide or silicon nitride was checked.", "levels": "Passed in HSE06 and DD-r²SCAN, and missed in the other two. 55 of 57 were found, and missed by 0.13 eV on average (10% of the gap), and by up to 0.67. DD-r²SCAN's missed by 0.13, HISS's by 0.18 and r²SCAN's by 0.28. Differences within a host missed by 0.14 eV, which is 90% of their mean size, though those over 0.2 eV had the right sign in 93% of pairs. The only three in oxides (Ga₂O₃ and ZnO) were all about 0.4 eV too shallow (34 to 71% of their depth). HSE06's gaps of GaN and AlN are 8% too narrow, and the other hybrids' 5 to 16% too wide. Oxides' gaps may be further off.", "relaxation_energies": "Missed. 20 were too large by 0.17 eV on average (53% of the measured mean), as an offset and not a factor, and the other hybrids' were larger still. In GaN about 0.07 eV of that comes from how the measured ones are defined. Changes within a host were good to 28%, and those over 0.1 eV had the right sign in 96% of pairs. Ten phonon energies were 37% too low, largely as they leave out the ions beyond the cell.", "light": "Missed. All 16 energies were too low, by 0.45 eV on average (17%; DD-r²SCAN's missed by 12% and HISS's by 11%) and by up to 1.3 in ZnO, though changes over 0.2 eV within a host all had the right sign. Ten widths in GaN were within 11% on average, but their order was unreliable.", "cross_sections": "Missed badly. 30 of 44 got a value. The 16 that release under three times their relaxation energy were off by a median factor of 10, and by up to 10⁵. The other 14 were off by a median factor of about 6,000, and by up to 10¹⁰ or more, nearly all too low, as were all 7 at attractive centres.", "barriers": "Missed. The cross-sections' own had a value for only 11, which missed by 0.02 eV on average, or as much as their size. Of the 16 classical barriers on the curves, 8 were under 0.1 eV, and the rest were 0.12 to 2.3 eV. So a high barrier or a small cross-section here doesn't show that the real capture is slow."}, "known_error": "A random sample, of 69 levels of 25 defects, was repeated in HSE06 in a cell about twice as large, at one k-point. In gaps over 2 eV the levels moved by 0.3% of the gap on average, the relaxation energies by 1.5% of their mean and the barriers by 5% of theirs. In narrower gaps those were 1.3%, 7% and 27%, the last mostly in a few cases. Cross-sections typically moved under twofold, but at worst by over 10⁵ (in Ge). By the later, fuller set of those repeats, about one in nine distances between the minima, and one in seven Huang–Rhys factors, moved by 10% or more. Searching 26 crossings in all coordinates changed their barriers by about 20% of their mean, and lowered 5 by over 0.1 eV. In a small cell, VASP's HSE06 repeated 172 sums of the two relaxation energies to 0.3% of their mean in the wider gaps, and to 0.5% in the narrower. In one more it ended in another electronic state, and was 55% higher. A barrier that rests on an extended curve is rough. Searching 61 defects again, with three times the random moves, found a lower state at 7 of their 183 stable charges (4%).", "definitions": "Q is the mass-weighted distance along the straight line from the higher charge's minimum (x = 0) to the lower's (x = 1). A charge's relaxation energy is its energy at the other's structure above its own minimum. Its phonon energy is from the cell's curvature along Q about that minimum, and its Huang–Rhys factor counts the phonons in its relaxation. A barrier on the curves is the least classical energy at which the two states meet, with the carrier at its band's edge. Tunnelling or a crossing off the line can make a real activation energy far lower, and a repulsive centre's field adds to it. Marcus's is (released − λ)²/4λ, for the mean relaxation energy λ, where the two are within twofold. A capture is inverted if it releases more than the final charge's relaxation energy. Light's energies are vertical ones, between the level and that band's edge. They're given where they lie in the gap and both charges keep the carrier on the defect, and don't show that it glows. A width is at half height, for a Gaussian. It takes one vibration along the line for all those in the cell, and so is narrower than they would give wherever soft and stiff ones both take part. A cross-section is for direct capture by many phonons alone, into one final structure, and is the coefficient over √(3kT/m), with the density-of-states mass. It leaves out capture through excited or hydrogen-like states, other vibrations, Auger capture and light, so a real one can be far larger. The carrier is taken to be in its band, though many oxides trap holes by themselves. A host's atom between the sites, with an empty site beside it, has sometimes just swung aside by about 1 Å, with its bonds whole. A small v is a vacancy.", "notes_with_values_in_HSE06_unless_they_name_another_method": ["Some of these results are doubtful; see the notes after them."], "band_gap_eV": {"HSE06": 3.02, "DD-r²SCAN": 4.08, "HISS": 4.04, "r²SCAN": 1.79}, "level_above_valence_band_eV": {"HSE06": 1.63, "DD-r²SCAN": 2.32, "HISS": 2.34, "r²SCAN": 0.69}, "distance_between_the_minima_u½Å": {"HSE06": 4.77, "DD-r²SCAN": 4.93, "HISS": 5.14, "r²SCAN": 4.71}, "longest_move_of_an_atom_Å": {"HSE06": 0.29, "DD-r²SCAN": 0.3, "HISS": 0.31, "r²SCAN": 0.28}, "part_of_each_relaxation_energy_from_ions_beyond_the_cell_eV": 0.26, "states": [{"charge": 2, "net_spin_μB": 1, "structure_in_HSE06": "One Ga lies on a 5-fold site of Zn, with 4 O at 1.87 to 2.15 Å. A 4-fold site of O is empty, 1.99 Å from the Ga.", "relaxation_energy_eV": {"HSE06": 1.28, "DD-r²SCAN": 1.38, "HISS": 1.48, "r²SCAN": 1.11}, "phonon_energy_meV": {"HSE06": 18, "DD-r²SCAN": 19, "HISS": 19, "r²SCAN": 17}, "Huang_Rhys_factor": {"HSE06": 59.0, "DD-r²SCAN": 63.0, "HISS": 68.0, "r²SCAN": 53.0}}, {"charge": 1, "net_spin_μB": 0, "structure_in_HSE06": "One Ga lies on a 5-fold site of Zn, with 4 O at 1.92 to 2.33 Å. A 4-fold site of O is empty, 1.74 Å from the Ga.", "relaxation_energy_eV": {"HSE06": 1.12, "DD-r²SCAN": 1.19, "HISS": 1.28, "r²SCAN": 1.0}, "phonon_energy_meV": {"HSE06": 21, "DD-r²SCAN": 20, "HISS": 20, "r²SCAN": 20}, "Huang_Rhys_factor": {"HSE06": 45.0, "DD-r²SCAN": 49.0, "HISS": 54.0, "r²SCAN": 41.0}}], "electron_capture": {"reaction": "Ga_Zn–v_O(+2) + e⁻ → Ga_Zn–v_O(+1)", "centre": "attractive", "energy_released_eV": {"HSE06": 1.39, "DD-r²SCAN": 1.76, "HISS": 1.71, "r²SCAN": 1.1}, "barrier_rests_on_an_extended_curve_in": "HSE06 and r²SCAN", "barrier_on_the_curves_eV": {"HSE06": 0.02, "HISS": 0.06, "r²SCAN": 0.0}, "Marcus's_barrier_eV": {"HSE06": 0.01, "DD-r²SCAN": 0.04, "HISS": 0.02, "r²SCAN": 0.0}, "emitted_light_eV": {"HSE06": 0.27, "DD-r²SCAN": 0.57, "HISS": 0.43, "r²SCAN": 0.1}, "its_width_at_0_K_eV": {"DD-r²SCAN": 0.4}, "absorbed_light_that_frees_the_carrier_eV": {"HSE06": 2.67, "DD-r²SCAN": 3.13, "HISS": 3.18}, "doubts_on_the_cross_section": "A value over 1.7e-13 cm² passes what s-wave scattering allows at 300 K, so it only shows that the capture is very fast.", "direct_multiphonon_cross_section_at_300_K_cm²": {"HSE06": 3.8e-12, "DD-r²SCAN": 3.7e-13, "HISS": 1.7e-12, "r²SCAN": 6.7e-12}, "its_range_among_the_hybrids_in_decades": 1.0, "in_HSE06": {"coupling_eV_per_u½Å": 0.12, "coupling_taken_at": "Ga_Zn–v_O(+1)", "Sommerfeld_factor_at_300_K": 14.0, "coefficient_at_300_K_cm³_per_s": 8.9e-05, "cross_section_cm²": {"150 K": 6.2e-12, "450 K": 2.8e-12}, "its_activation_energy_near_300_K_eV": -0.02}}, "hole_capture": {"reaction": "Ga_Zn–v_O(+1) + h⁺ → Ga_Zn–v_O(+2)", "centre": "repulsive", "energy_released_eV": {"HSE06": 1.63, "DD-r²SCAN": 2.32, "HISS": 2.34, "r²SCAN": 0.69}, "barrier_on_the_curves_eV": {"HSE06": 0.03, "r²SCAN": 0.05}, "Marcus's_barrier_eV": {"HSE06": 0.04, "DD-r²SCAN": 0.21, "HISS": 0.17, "r²SCAN": 0.03}, "emitted_light_eV": {"HSE06": 0.35, "DD-r²SCAN": 0.95, "HISS": 0.86}, "its_width_at_0_K_eV": {"DD-r²SCAN": 0.47, "HISS": 0.48}, "absorbed_light_that_frees_the_carrier_eV": {"HSE06": 2.75, "DD-r²SCAN": 3.51, "HISS": 3.61, "r²SCAN": 1.69}, "doubts_on_the_cross_section": "With the coupling at Ga_Zn–v_O(+1) instead, HSE06 gives 1.6e-20 cm².", "direct_multiphonon_cross_section_at_300_K_cm²": {"HSE06": 1.8e-19, "DD-r²SCAN": 2.1e-21, "HISS": 7.4e-21, "r²SCAN": 5.9e-20}, "its_range_among_the_hybrids_in_decades": 1.9, "in_HSE06": {"coupling_eV_per_u½Å": 0.0029, "coupling_taken_at": "Ga_Zn–v_O(+2)", "Sommerfeld_factor_at_300_K": 0.00055, "coefficient_at_300_K_cm³_per_s": 1.4e-12, "cross_section_cm²": {"150 K": 1.4e-20, "450 K": 5.5e-19}, "its_activation_energy_near_300_K_eV": 0.08}}, "agreement_between_methods": {"the_level_lies": {"in the gap's upper half": "HSE06, DD-r²SCAN and HISS", "in the gap's lower half": "r²SCAN"}, "the_lower_barrier_on_the_curves_is": {"neither, within 0.05 eV or both too high": "HSE06 and r²SCAN", "the electron's": "DD-r²SCAN and HISS"}, "the_electron's_capture_is": {"inverted": "HSE06, DD-r²SCAN, HISS and r²SCAN"}, "the_hole's_capture_is": {"inverted": "HSE06, DD-r²SCAN and HISS", "not inverted": "r²SCAN"}, "range_of_λ_among_the_hybrids_as_percent_of_its_mean": 14}, "atoms_in_HSE06": {"orbital_that_takes_the_carrier": "By Löwdin's projections at x = 0.5 and one k-point, which can make like atoms differ, it has 29% on Ga1 (mostly p), 15% on Ga2 (mostly p), 6% on Zn1 (mostly s) and 5% on O2 (mostly p), and 4% on the half of the atoms that is furthest from the defect.", "bonds_and_near_distances_that_change_most_Å_from_+2_to_+1": ["Ga2–Ga1 3.468 → 2.968", "Ga2–Zn1 3.543 → 3.120", "Zn1–Ga1 3.382 → 2.970", "O4–Ga1 2.146 → 2.325", "Ga2–O5 1.997 → 2.113", "Zn1–O6 2.175 → 2.262", "Zn3–O5 2.110 → 2.033", "O3–Ga1 1.901 → 1.976", "O5–Zn2 2.103 → 2.032"], "shortest_distances_between_a_vacancy's_neighbours_Å": ["Zn–Ga 3.38 → 2.97 (3.30 in the perfect crystal)", "Ga–Ga 3.47 → 2.97 (3.31 in the perfect crystal)", "Ga–Ga 3.33 → 3.29 (3.19 in the perfect crystal)", "Ga–Ga 3.37 → 3.27 (3.08 in the perfect crystal)", "Ga–Zn 3.54 → 3.12 (3.31 in the perfect crystal)", "Ga–Zn 3.38 → 3.32 (3.19 in the perfect crystal)"], "columns": "atom | place at x = 0, in Å from the defect's middle | move to x = 1, in Å | moments at x = 0 and 1, in μB | Bader charges likewise", "nearest_atoms": ["Ga1 | -0.03 -0.98 -0.18 | 0.03 0.26 -0.06 | 0.29 0.00 | 1.55 1.28", "O1 | 1.60 -1.85 0.10 | -0.04 0.07 -0.02 | 0.02 0.00 | -1.34 -1.34", "O2 | -0.05 -0.95 -2.08 | 0.01 0.00 -0.08 | 0.06 0.00 | -1.31 -1.32", "O3 | -1.66 -1.94 0.04 | 0.05 0.09 -0.01 | 0.02 0.00 | -1.34 -1.34", "Ga2 | 1.78 1.98 -0.13 | -0.23 -0.17 -0.02 | 0.12 0.00 | 1.83 1.60", "Zn1 | -1.76 1.93 -0.20 | 0.19 -0.12 -0.01 | 0.10 0.00 | 1.24 1.16", "O4 | 0.04 -0.85 1.96 | 0.01 0.00 0.12 | 0.06 0.00 | -1.33 -1.34", "Ga3 | -0.02 0.95 2.53 | 0.02 -0.01 0.07 | 0.03 0.00 | 1.94 1.95", "O5 | 1.48 1.81 1.84 | 0.02 0.00 0.12 | 0.04 0.00 | -1.33 -1.33", "O6 | -1.53 1.89 1.97 | 0.01 -0.01 0.09 | 0.03 0.00 | -1.33 -1.33", "O7 | 1.60 1.89 -1.99 | 0.02 0.00 -0.10 | 0.03 0.00 | -1.32 -1.32", "Zn2 | 3.32 0.96 2.40 | -0.03 0.00 0.01 | 0.00 0.00 | 1.36 1.36", "Zn3 | 1.67 3.84 2.41 | -0.01 -0.05 0.01 | 0.00 0.00 | 1.36 1.36"]}, "curves_in_HSE06": {"columns": "x | Q in u½Å | the cell's energy in eV above its own minimum, of Ga_Zn–v_O(+2) | of Ga_Zn–v_O(+1). Brackets mark a point that the curve leaves out, as one charge's electrons are changing their state there or before it, and a dash one that wasn't obtained.", "points": ["-2.34 | -11.16 | 2.997 | –", "-1.49 | -7.10 | 1.278 | (2.760)", "-0.85 | -4.04 | 0.538 | (1.961)", "-0.38 | -1.81 | 0.125 | (1.373)", "0.00 | 0.00 | 0.000 | 0.856", "0.25 | 1.19 | 0.060 | 0.529", "0.50 | 2.39 | 0.247 | 0.254", "0.75 | 3.58 | 0.565 | 0.068", "1.00 | 4.77 | 1.017 | 0.000", "1.36 | 6.51 | 1.899 | 0.166", "1.69 | 8.04 | (2.602) | 0.625", "2.00 | 9.55 | – | 1.429", "2.31 | 11.02 | – | 2.642"]}, "host_crystal": {"primitive_cell_Å": ["6.6346 0.0248 0.0275", "-1.6479 2.8543 0.0000", "1.6985 0.9806 8.6074"], "supercell_matrix": [[-2, -3, 1], [0, 3, -1], [-1, -3, -1]], "nearest_image_Å": 13.2, "means_over_directions_in_r²SCAN": {"optical_permittivity": 4.05, "static_permittivity": 11.9, "mean_longitudinal_optical_phonon_meV": 70}, "masses_of_one_band_and_valley_in_HSE06": {"electron": {"density_of_states": 0.25, "harmonic_mean": 0.25}, "hole": {"density_of_states": 2.1, "harmonic_mean": 1.7}}}, "notes_on_the_results": {"notes_with_values_in_HSE06_unless_they_name_another_method": ["This Ga_Zn–v_O(+2) lies 0.39 eV above the lowest that was found at that charge, which lies on site 4 of O's 4 kinds (3 In and 1 Zn at a mean 2.12 Å in the crystal). The level between the two charges' lowest states, which needs a change of site, is at 2.02 eV from the valence band's edge.", "Ga_Zn–v_O(+2) is never the lowest charge (a negative U), by at least 0.20 eV: +3 and +1 are equal at 2.22 eV from the valence band's edge, though their lowest states and its own aren't all on one kind of site.", "In the search for starts this pair at +2 and +1 lay above its separated parts at every Fermi level, so there it isn't bound, and would last only while they can't move."]}, "run_times": ["HSE06 relaxation and search for lower electronic states in our DFT code, 4 runs (167 atoms): 22 to 34 s each on one H100.", "HSE06 in our DFT code: both charges' relaxations, the points of both curves, and the searches for lower electronic states (167 atoms): 184 s on one H100.", "HSE06 relaxation of the perfect supercell, and band edges in the primitive cell, in our DFT code (168 atoms): 20 s on one H200.", "HSE06 electron–phonon couplings with the band edges in our DFT code (167 atoms): 150 s on one H100.", "DD-r²SCAN in our DFT code: both charges' relaxations, the points of both curves, and the searches for lower electronic states (167 atoms): 238 s on one H100.", "DD-r²SCAN relaxation of the perfect supercell, and band edges in the primitive cell, in our DFT code (168 atoms): 27 s on one H200.", "HISS in our DFT code: both charges' relaxations, the points of both curves, and the searches for lower electronic states (167 atoms): 233 s on one H100.", "HISS relaxation of the perfect supercell, and band edges in the primitive cell, in our DFT code (168 atoms): 41 s on one H200.", "r²SCAN in our DFT code: both charges' relaxations, the points of both curves, and the searches for lower electronic states (167 atoms): 628 s on 32 vCPUs (AMD EPYC).", "r²SCAN relaxation of the perfect supercell, and band edges in the primitive cell, in our DFT code (168 atoms): 18 s on 32 vCPUs (AMD EPYC)."]}